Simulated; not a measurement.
{"formula": "Sc12NbC7", "space_group": "R-3", "property": "orbital make-up of the electronic states", "method": {"name": "r²SCAN, with Löwdin's projections of the states", "program": "our DFT code", "known_error": "In our tests on 61 crystals, our DFT code and VASP agreed within 0.05 eV on a centre and 1 point on a share nine times in ten, but another choice of orbitals often changes a share by 10 to 60% of itself, and typically moves a centre by 0.1 eV, or by 0.3 for an early metal's d and 0.7 for a metal's p."}, "notes": ["Our DFT code projects the states on free atoms' orbitals, made orthogonal by Löwdin's method, and our own script averages over energy, so counts and shares are approximate.", "A shell's centre is the mean energy of the middle 80% of its filled states, over all its element's atoms, and its marks are the means around their 10% and 90% points. Its count includes its share of the bonds, so a formally empty shell has one too.", "Energies are from the Fermi level, and states are counted down to −17 eV. A shell may have gaps between its marks, so its centre is a mean and needn't be a level. Weight in a distant band can pull a mark far out, and the centre too.", "Densities of states are of both spins, and are converged to about 5%, except beside narrow peaks and in dips. Those at the Fermi level are averaged over about 0.1 eV, so beside a steep edge they take in its tail.", "The rest of the states lies in shells that aren't named, such as most elements' outer s, or in no orbital, as between the atoms. Most metals' empty p shells aren't projected on, so their neighbours' counts and shares take in part of that weight.", "The d shell of Sc is wide enough to take in part of the neighbours' states, so its weight in the filled states and at the Fermi level can be too high."], "values": {"filled_shells": {"Sc 3d": {"electrons_per_atom": 1.7, "centre_eV": -1.76, "lower_mark_eV": null, "upper_mark_eV": -0.2}, "Nb 4d": {"electrons_per_atom": 3.8, "centre_eV": null, "lower_mark_eV": null, "upper_mark_eV": -0.6}, "C 2p": {"electrons_per_atom": 3.5, "centre_eV": -2.39, "lower_mark_eV": -3.8, "upper_mark_eV": -1.2}}, "states_at_the_fermi_level_per_eV_per_atom": 0.52, "mean_states_per_eV_per_atom_in_ranges_from_the_fermi_level": {"−1.5 to 0 eV": 0.54, "−0.3 to 0 eV": 0.67, "0 to 0.3 eV": 0.41, "0 to 1.5 eV": 0.56}, "shares_at_the_fermi_level_percent": {"Sc 3d": 73, "Nb 4d": 7, "C 2p": 6, "the rest": 14}, "states_at_the_fermi_level_per_eV_per_atom_of_its_element": {"Sc 3d": 0.63, "Nb 4d": 0.75, "C 2p": 0.082}}, "structure": {"cell": {"a": 11.9, "c": 8.09}, "sites": [["Sc", "18f", 0.0298, 0.4425, 0.6577], ["Sc", "18f", 0.049, 0.8814, 0.3259], ["Nb", "3a", 0, 0, 0], ["C", "3b", 0, 0, 0.5], ["C", "18f", 0.0497, 0.8712, 0.8376]], "relaxed_in": "r²SCAN", "starting_structure": "a calculated one from the Alexandria database"}, "ground_state": {"method": "r²SCAN", "program": "our DFT code", "energy_above_hull_meV_per_atom": 29, "magnetic_order": "none"}, "notes_on_the_results": {"notes": ["Part of Nb 4d lies far down, among the s bands, which pull its lower mark down to −8.5 eV, and can pull its centre too, which comes out at −3.14 eV, so neither is given as a value.", "Part of Sc 3d lies far down, among the s bands, which pull its lower mark down to −6.3 eV, so that isn't given as a value.", "Within 1.5 eV of the Fermi level the density of states, per eV and atom and averaged over about 0.1 eV, is highest (0.93) at +1.45 eV. Within 1.5 eV of the Fermi level it is lowest (0.30) at −1.10 eV."]}, "run_times": {"this_property": ["Our DFT code, r²SCAN single point with density of states (20 atoms, 6×6×6 k-mesh, 11×11×11 k-mesh for the density of states): 59 s on 16 vCPUs (AMD EPYC)."]}}